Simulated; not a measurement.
{"formula": "CsYTe3O8", "space_group": "R-3", "property": "relaxed structure and ground state", "method": {"name": "r²SCAN+rVV10", "program": "dft", "spin_orbit_shift_from": {"band gap": "r²SCAN+rVV10+SOC", "formation energy": "r²SCAN+rVV10+SOC"}, "in_general": "The crystal is relaxed with density functional theory in a plane-wave PAW code, using r²SCAN+rVV10, with spin. That is r²SCAN, a meta-GGA functional, with the nonlocal rVV10 term for dispersion forces. DFT starts from a learned potential's guess (PET-MAD or PET-OMat) where that lies near the starting structure, and from the starting structure too where the guess goes far. A few collinear magnetic orders are tried wherever a moment survives, and the relaxation keeps the starting symmetry unless such an order lowers it. All this is at 0 K, for perfectly ordered crystals, without zero-point energy, spin–orbit coupling or a Hubbard U."}, "values": {"volume_Å3_per_atom": 17.0, "density_g_per_cm3": 5.5, "formation_energy_eV_per_atom": -1.878, "cohesive_energy_eV_per_atom": 4.6, "band_gap_eV": 3.8, "least_direct_gap_eV": 3.85, "formation_energy_with_spin_orbit_eV_per_atom": -1.865, "band_gap_with_spin_orbit_eV": 3.78, "magnetic_order": "none"}, "structure": {"cell": {"a": 7.284, "c": 28.86}, "sites": [["Cs", "6c", 0, 0, 0.1423], ["Y", "3a", 0, 0, 0], ["Y", "3b", 0, 0, 0.5], ["Te", "18f", 0.0018, 0.503, 0.9411], ["O", "6c", 0, 0, 0.2609], ["O", "6c", 0, 0, 0.3817], ["O", "18f", 0.0057, 0.2499, 0.9508], ["O", "18f", 0.0409, 0.5101, 0.1223]], "relaxed_in": "r²SCAN+rVV10", "starting_structure": "a measured one from the Crystallography Open Database", "before_relaxation": {"space_group": "R-3", "cell": {"a": 7.377, "c": 28.933}, "sites": [["Cs", "6c", 0, 0, 0.1426], ["Y", "3a", 0, 0, 0], ["Y", "3b", 0, 0, 0.5], ["Te", "18f", 0.0017, 0.4951, 0.94], ["O", "6c", 0, 0, 0.2593], ["O", "6c", 0, 0, 0.3819], ["O", "18f", 0.0063, 0.2477, 0.9513], ["O", "18f", 0.0424, 0.5274, 0.1228]]}}, "measured": ["Measured at 298 K: a = 7.377 Å and c = 28.933 Å (Kim et al., Inorganic Chemistry, 2014; COD 4341956). The relaxed volume is 2.8% smaller. In the measured cell, the relaxed fractional coordinates put every atom within 0.13 Å of its measured place."], "notes_on_the_results": {"notes": ["Relaxed CsYTe₃O₈: space group R-3, 26 atoms in the primitive cell, 17.00 Å³ per atom, 5.50 g/cm³", "Neighbours: Cs has 13 O at 3.08 to 3.77 Å. Y1 has 6 O at 2.29 Å [YO₆ octahedron, angles 86 to 94°]. Y2 has 6 O at 2.25 Å [YO₆ octahedron]. Te has 4 O (2 at 1.85 to 1.88 and 2 at 2.13 to 2.14 Å, the nearest two 101° apart). O1 has 3 Te at 2.13 Å and 1 Cs at 3.42 Å. O2 has 3 Te at 2.14 Å. O3 has 1 Te at 1.88 Å, 1 Y at 2.29 Å and 1 Cs at 3.24 Å. O4 has 1 Te at 1.85 Å, 1 Y at 2.25 Å and 3 Cs (1 at 3.08, 1 at 3.62 and 1 at 3.77 Å).", "Formation energy: −1.878 eV per atom, from bcc Cs (space group Im-3m), hcp Y (space group P6_3/mmc, ferromagnetic in r²SCAN+rVV10, unlike the real metal; the moments lower it by about 40 meV per atom), trigonal Te (space group P3_121) and O₂ molecules.", "Magnetism: no moments survive from a start with parallel spins.", "Band gap (r²SCAN+rVV10): 3.80 eV, indirect, from a point near k = (0, 0.43, 0.5) to a point near k = (0.35, 0.29, 0.52). The least direct gap is 3.85 eV, at a point near k = (0.49, −0.19, 0.18). Here k is in the reciprocal axes of the conventional cell.", "Band gap in r²SCAN+rVV10, with spin–orbit coupling: 3.78 eV, against 3.80 eV without it. With it the least direct gap is 3.82 eV.", "In r²SCAN+rVV10 the coupling raises the formation energy by 0.013 eV per atom, to −1.865."]}, "run_times": {"this_calculation": ["r²SCAN+rVV10 single point, 2 runs (26 atoms): 5 s (25 k-points, spin-polarised) and 8 s (81 k-points) on 16 vCPUs (AMD EPYC).", "r²SCAN+rVV10 single point (26 atoms, 16 k-points): 5 s on 4 vCPUs (AMD EPYC).", "r²SCAN+rVV10 relaxation (26 atoms, 25 k-points, 7 steps): 12 s on 16 vCPUs (AMD EPYC).", "r²SCAN+rVV10 single point with band energies, 3 runs (26 atoms, 25 k-points): from 8 s to 11 s (both of those: bands at 52 k-points) on 16 vCPUs (AMD EPYC), summing to 29 s.", "r²SCAN+rVV10+SOC single point with band energies (26 atoms, 16 k-points, bands at 12 k-points): 11 s on 16 vCPUs (AMD EPYC).", "Together these used 18 vCPU-minutes."]}}